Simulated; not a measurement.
{"formula": "Ca7Rh2Au2", "space_group": "Imm2", "property": "electric field gradients and quadrupole couplings", "method": {"name": "r²SCAN", "program": "dft", "known_error": "These runs use's own PAW data, which differ from the ground state's."}, "notes": ["The gradients are for atoms at rest. Vzz is the tensor's principal value of largest size. A coupling is the size of eQVzz/h, for the isotope's tabulated quadrupole moment Q (Stone, IAEA, INDC(NDS)-0833, 2021). A site's number counts its element's sites in the structure's order.", "Spin–orbit coupling is left out, which can move the gradients at and beside Au. In our tests it moved some heavy elements' by next to nothing, and Bi's in Bi₂Se₃ by over half."], "caution": "Some of these results are doubtful; see the notes after them.", "structure": {"cell": {"a": 4.185, "b": 14.9, "c": 9.356}, "sites": [["Ca", "2a", 0, 0, 0], ["Ca", "4d", 0, 0.1216, 0.4084], ["Ca", "4d", 0, 0.3136, 0.6174], ["Ca", "4d", 0, 0.3588, 0.2428], ["Rh", "4d", 0, 0.2327, 0.9205], ["Au", "2a", 0, 0, 0.6723], ["Au", "2b", 0, 0.5, 0.7412]], "relaxed_in": "r²SCAN", "starting_structure": "a calculated one from the Alexandria database"}, "values": {"sites": {"Ca1": {"Vzz_1e21_V_per_m2": -1.13, "asymmetry": 0.22, "isotope": "43Ca", "quadrupole_coupling_size_MHz": 1.11, "highest_NQR_line_MHz": 0.238}, "Ca2": {"Vzz_1e21_V_per_m2": 1.52, "asymmetry": 0.12, "isotope": "43Ca", "quadrupole_coupling_size_MHz": 1.5, "highest_NQR_line_MHz": 0.322}, "Ca3": {"Vzz_1e21_V_per_m2": -1.34, "asymmetry": 0.68, "isotope": "43Ca", "quadrupole_coupling_size_MHz": 1.32, "highest_NQR_line_MHz": 0.269}, "Ca4": {"Vzz_1e21_V_per_m2": 1.61, "asymmetry": 0.74, "isotope": "43Ca", "quadrupole_coupling_size_MHz": 1.59, "highest_NQR_line_MHz": 0.321}, "Rh": {"Vzz_1e21_V_per_m2": -3.35, "asymmetry": 0.56}, "Au1": {"Vzz_1e21_V_per_m2": 4.59, "asymmetry": 0.8, "Vzz_axis": "along a", "isotope": "197Au", "quadrupole_coupling_size_MHz": 60.7, "highest_NQR_line_MHz": 33.5}, "Au2": {"Vzz_1e21_V_per_m2": -5.39, "asymmetry": 0.76, "Vzz_axis": "along a", "isotope": "197Au", "quadrupole_coupling_size_MHz": 71.3, "highest_NQR_line_MHz": 39.0}}}, "ground_state": {"method": "r²SCAN", "program": "dft", "energy_above_hull_meV_per_atom": 28, "magnetic_order": "none"}, "notes_on_the_results": {"notes": ["At Au2, a coarser mesh of k-points changes the gradient by 13%.", "By Löwdin's projections in the DFT code, Au1's d orbitals hold 9.71 electrons, and dxy + dx²−y² − (dxz + dyz)/2 − dz² is −0.02, with z along the axis of Vzz; Au2's d orbitals hold 9.70 electrons, and dxy + dx²−y² − (dxz + dyz)/2 − dz² is 0.00, with z along the axis of Vzz. These counts move charge from anions to cations, so they compare only between sites with like neighbours, and to about 0.03 electron. A positive imbalance makes Vzz more positive, but uneven p orbitals, which aren't counted, often outweigh it.", "The gradient at Au1 and Au2 is less sure than the known error says. Those of linear gold(I) were 11 to 38% too small, and those of square-planar gold(III) up to 1.9 mm/s off, most of all where the measured one is near zero.", "At Ca1, Ca2, Ca3, Ca4 and Rh, a coarser mesh of k-points may change the gradient by up to a quarter, or by 0.04 × 10²¹ V/m² where it is small.", "Where the asymmetry is near 1, Vzz's sign and axis say little."]}, "run_times": {"this_property": ["r²SCAN single point with electric field gradients (11 atoms, 675 k-points): 2.4 min on 4 vCPUs (Intel Xeon).", "r²SCAN single point with electric field gradients on a coarser k-mesh as a check (11 atoms, 288 k-points): 46 s on 4 vCPUs (Intel Xeon).", "r²SCAN single point (11 atoms, 288 k-points): 57 s on 4 vCPUs (AMD EPYC).", "Together these used 17 vCPU-minutes."]}}